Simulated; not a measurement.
{"material": "MoNi₃ on GaAs(001)", "family": "metallic compounds on III–V and II–VI semiconductors", "design": {"semiconductor": "GaAs", "face": "(001)", "contact": "MoNi3"}, "name": "MoNi₃ on GaAs(001)", "semiconductor": "GaAs", "semiconductor_face": "(001)", "contact": "MoNi3", "contact_structure": "relaxed from COD 1522820", "contact_space_group": "Pmmn", "spin": "none, so any magnetic order is left out", "terminating_element": null, "segregated_element": null, "method": "Periodic cells of alternating semiconductor and contact, each with two interfaces and its own orientation of the contact, which takes the strain. The learned potential PET-MAD chose each cell's endings and arrangement. Our DFT code then relaxed all but the semiconductor's middle in r²SCAN (PAW, 480 eV). A barrier joins r²SCAN's Fermi level to the bulk's HSE06 band edges through the electrostatic potential in that middle, with spin–orbit coupling in the valence edge. It and the interface energy are means of the cell's two interfaces. The interface energy is against the bulk semiconductor and the strained contact, whose strain energy is the learned potential's, at the chemical potentials given, which are in the middle of any range that is left free, and against the pure element for any added atoms. That with no reservoir has each cell at the potentials that favour it least, of those that the two crystals allow. A relaxation has settled once its forces are under 0.12 eV/Å and the next step promises under 0.03 eV, or once they are under 0.35 eV/Å and two steps have gained under 0.03 eV.", "check_against_measurements": {"summary": "This method failed its comparison with measurements on such contacts. Against 47 published barriers of cleanly laid contacts on III–V crystals, nearly all pure metals and two on an antimony-covered face, it was 0.30 eV off (root mean square), and 0.19 eV too low on average. The difference between two contacts on one crystal was 0.22 eV off, which is worse than the 0.17 eV of predicting none, though the difference between two semiconductors under one metal did beat that. These compounds, the ordered alloys and interface energies are unchecked. So these values are this method's, and aren't known to be a real contact's.", "properties": {}}, "notes": ["arsenic's chemical potential is against its layers as r²SCAN relaxed them, which lie much further apart than in grey arsenic", "every interface is clean and at 0 K; the search lets the outer 3 to 4 Å of each crystal mix, which for a reactive metal can take up most or all of the contact, as that may be only 11 Å thick", "the search is short and can miss the lowest arrangement, and the barriers have no image lowering or band bending", "the k-mesh is shifted to leave out the zone's centre, so states at a band's very edge aren't sampled; a negative barrier means that the Fermi level lies in the band, and its size is rough", "VASP supplied the band edges' small steps from the k-mesh to the true extrema, and the spin–orbit shift"], "caution": "Some of these results are doubtful; see the notes after them.", "electron_barrier_eV": 0.72, "hole_barrier_eV": 0.51, "hse06_band_gap_eV": 1.23, "interface_energy_J_per_m2": 0.99, "interface_energy_with_no_reservoir_J_per_m2": 1.15, "values_are": "means over the cells", "cells_without_a_result": 0, "barrier_standard_error_eV": 0.14, "barrier_standard_error_is": "from the 0.14 eV by which such a contact's cells usually scatter", "chemical_potentials_against_the_elements_eV": {"Ga": -0.45, "As": -0.45, "Mo": -0.11, "Ni": -0.04}, "cells": [{"contact_face": "(010)", "contact_strains_percent": [6.8, 1.4], "area_angstrom2": 80.4, "formula": "As39Ga36Mo20Ni69", "electron_barrier_eV": 0.72, "hole_barrier_eV": 0.51, "interface_energy_J_per_m2": 0.99, "rough_electron_barriers_at_the_semiconductors_upper_and_lower_faces_from_the_field_in_its_middle_eV": [0.81, 0.62], "depth_of_the_deepest_atom_whose_bonding_differs_from_the_bulks_angstrom": 4.4, "k_mesh": [4, 4, 1], "largest_force_eV_per_angstrom": 0.052, "relaxation_settled": true, "thickest_mixed_layer_angstrom": 2.3, "contact_atoms": 89, "contact_atoms_over_3.6_angstrom_from_the_semiconductors": 54, "structure_from_the_learned_potential": {"lattice_angstrom": [[4.01, 8.019, 0.0], [-8.019, 4.01, 0.0], [2.356, 0.209, 33.893]], "species": ["Ni", "Ni", "Ni", "Ni", "Ni", "Ni", "Ni", "Ni", "Mo", "Mo", "Mo", "Ni", "Ni", "Ni", "Mo", "Ni", "Ni", "Ni", "Ni", "Ni", "Ni", "Ni", "Ni", "Ni", "As", "Ga", "As", "As", "Ga", "As", "Ga", "Ga", "Ga", "Ga", "Ga", "As", "As", "As", "As", "As", "Ga", "Ga", "Ga", "Ga", "Ga", "As", "As", "As", "As", "As", "Ga", "Ga", "Ga", "Ga", "Ga", "As", "As", "As", "As", "As", "Ga", "Ga", "Ga", "Ga", "Ga", "As", "As", "As", "As", "As", "Ga", "Ga", "Ga", "Ga", "Ga", "As", "As", "As", "As", "As", "Ga", "Ga", "Ga", "Ga", "Ga", "As", "As", "As", "As", "As", "Ga", "Ga", "Ga", "Ga", "Ni", "As", "Ni", "As", "As", "As", "Ni", "Ni", "Ni", "Ni", "Ni", "Ni", "Ni", "As", "Ni", "Mo", "Ni", "Mo", "Mo", "Mo", "Ni", "Ni", "Ni", "Ni", "Ni", "Ni", "Ni", "Ni", "Ni", "Ni", "Mo", "Mo", "Mo", "Mo", "Ni", "Ni", "Ni", "Ni", "Ni", "Ni", "Ni", "Ni", "Ni", "Ni", "Ni", "Ni", "Ni", "Ni", "Ni", "Ni", "Mo", "Mo", "Mo", "Mo", "Ni", "Ni", "Ni", "Ni", "Ni", "Ni", "Ni", "Ni", "Mo", "Mo", "Mo", "Mo", "Ni", "Ni", "Ni", "Ni"], "cartesian_positions_angstrom": [[-5.879, 5.184, -11.968], [-0.092, 9.834, -11.998], [-2.082, 5.803, -11.932], [-3.823, 9.187, -11.978], [0.168, 7.16, -11.946], [-4.116, 11.798, -11.951], [-1.89, 3.217, -11.876], [-6.104, 7.787, -11.843], [2.179, 6.176, -10.844], [-1.791, 8.252, -10.832], [0.015, 2.123, -10.81], [1.865, 8.782, -10.791], [-2.11, 10.833, -10.77], [-4.032, 6.883, -10.71], [-3.897, 4.248, -10.663], [-0.046, 4.799, -10.568], [-2.07, 5.908, -9.544], [-0.08, 9.931, -9.601], [-6.07, 5.302, -9.549], [-3.667, 9.294, -9.502], [3.83, 7.801, -9.464], [0.216, 7.253, -9.423], [-1.877, 3.34, -9.336], [-5.686, 7.883, -9.23], [-6.058, 3.218, -8.5], [-2.057, 1.016, -8.469], [2.207, 6.101, -8.39], [-1.915, 7.927, -8.339], [-4.158, 5.943, -8.394], [0.413, 2.944, -8.434], [-0.59, 5.181, -7.952], [-3.528, 3.423, -7.63], [-4.234, 8.199, -7.121], [3.91, 8.042, -6.968], [0.182, 8.088, -6.883], [-3.995, 2.104, -5.6], [-4.024, 5.998, -5.784], [-4.007, 10.051, -5.593], [0.022, 2.098, -5.72], [-0.028, 5.98, -5.67], [2.005, 6.015, -4.253], [-2.005, 2.005, -4.253], [-2.005, 6.015, -4.253], [-2.005, 10.024, -4.253], [-6.015, 6.015, -4.253], [2.005, 8.019, -2.835], [-2.005, 4.01, -2.835], [-2.005, 8.019, -2.835], [-6.015, 4.01, -2.835], [2.005, 4.01, -2.835], [-4.01, 8.019, -1.418], [4.01, 8.019, -1.418], [0.0, 4.01, -1.418], [0.0, 8.019, -1.418], [-4.01, 4.01, -1.418], [-4.01, 10.024, 0.0], [0.0, 2.005, 0.0], [0.0, 6.015, 0.0], [-4.01, 2.005, 0.0], [-4.01, 6.015, 0.0], [-2.005, 6.015, 1.418], [-2.005, 10.024, 1.418], [-6.015, 6.015, 1.418], [2.005, 6.015, 1.418], [-2.005, 2.005, 1.418], [-2.005, 8.019, 2.835], [-6.015, 4.01, 2.835], [2.005, 4.01, 2.835], [2.005, 8.019, 2.835], [-2.005, 4.01, 2.835], [0.0, 4.01, 4.253], [0.0, 8.019, 4.253], [-4.01, 4.01, 4.253], [-4.01, 8.019, 4.253], [0.0, 0.0, 4.253], [-0.002, 5.991, 5.662], [-3.952, 2.006, 5.651], [-3.988, 6.033, 5.667], [-4.024, 10.02, 5.694], [-0.07, 2.009, 5.694], [-1.947, 9.987, 7.002], [-6.04, 6.046, 6.998], [-1.979, 5.994, 7.111], [1.97, 6.026, 7.124], [-2.044, 2.026, 7.229], [-5.901, 4.014, 8.324], [-1.832, 8.021, 8.478], [1.894, 3.954, 8.579], [1.684, 7.973, 8.627], [-2.028, 4.096, 8.67], [3.967, 7.914, 9.391], [-3.947, 7.914, 9.706], [-4.145, 4.375, 10.096], [-0.035, 4.432, 10.184], [-0.154, 7.928, 10.19], [-3.286, 10.088, 10.954], [-5.463, 6.535, 10.96], [-3.593, 2.002, 11.101], [0.47, 1.512, 11.18], [-1.77, 6.726, 11.283], [-3.741, 8.016, 12.152], [-1.502, 9.254, 12.144], [0.19, 5.937, 12.159], [-5.782, 4.09, 12.155], [-3.526, 5.469, 12.169], [0.483, 3.494, 12.281], [-1.615, 2.11, 12.269], [2.257, 6.998, 12.38], [-3.72, 3.139, 13.257], [0.538, 8.504, 13.366], [2.233, 4.852, 13.404], [-5.522, 6.341, 13.41], [-3.483, 10.386, 13.42], [-1.507, 4.422, 13.428], [0.256, 0.963, 13.436], [-1.709, 7.091, 13.518], [-3.759, 8.0, 14.624], [-5.753, 3.976, 14.604], [0.279, 6.006, 14.628], [-1.493, 9.406, 14.617], [-3.509, 5.384, 14.634], [-1.741, 2.027, 14.64], [0.513, 3.366, 14.689], [2.53, 7.401, 14.703], [-1.728, 6.995, 15.901], [2.28, 4.987, 15.848], [-3.739, 2.989, 15.782], [0.281, 0.993, 15.864], [-5.489, 6.37, 15.858], [-1.475, 4.38, 15.838], [-3.496, 10.375, 15.867], [0.524, 8.389, 15.815], [-3.496, 5.373, 17.062], [0.512, 3.383, 17.098], [-1.487, 9.387, 17.04], [2.513, 7.379, 17.08], [-3.756, 8.003, 17.099], [0.268, 6.006, 17.087], [-5.751, 3.999, 17.056], [-1.746, 2.006, 17.064], [-1.755, 7.018, 18.321], [2.258, 5.002, 18.325], [-3.761, 3.005, 18.245], [0.244, 0.995, 18.285], [-5.522, 6.393, 18.286], [-1.51, 4.389, 18.307], [-3.514, 10.383, 18.272], [0.502, 8.394, 18.257], [-3.751, 8.006, 19.547], [0.266, 6.0, 19.518], [-5.753, 4.003, 19.482], [-1.746, 2.007, 19.47], [-3.499, 5.383, 19.509], [0.505, 3.388, 19.556], [-1.491, 9.384, 19.491], [2.518, 7.372, 19.52], [-1.735, 6.993, 20.772], [2.284, 4.989, 20.818], [-3.735, 3.004, 20.685], [0.269, 1.001, 20.7], [-5.492, 6.39, 20.703], [-1.492, 4.394, 20.774], [-3.48, 10.381, 20.662], [0.528, 8.37, 20.663]]}, "structure_relaxed_in_r2scan": {"lattice_angstrom": [[4.01, 8.019, 0.0], [-8.019, 4.01, 0.0], [2.341, 0.23, 33.888]], "species": ["Ni", "Ni", "Ni", "Ni", "Ni", "Ni", "Ni", "Ni", "Mo", "Mo", "Mo", "Ni", "Ni", "Ni", "Mo", "Ni", "Ni", "Ni", "Ni", "Ni", "Ni", "Ni", "Ni", "Ni", "As", "Ga", "As", "As", "Ga", "As", "Ga", "Ga", "Ga", "Ga", "Ga", "As", "As", "As", "As", "As", "Ga", "Ga", "Ga", "Ga", "Ga", "As", "As", "As", "As", "As", "Ga", "Ga", "Ga", "Ga", "Ga", "As", "As", "As", "As", "As", "Ga", "Ga", "Ga", "Ga", "Ga", "As", "As", "As", "As", "As", "Ga", "Ga", "Ga", "Ga", "Ga", "As", "As", "As", "As", "As", "Ga", "Ga", "Ga", "Ga", "Ga", "As", "As", "As", "As", "As", "Ga", "Ga", "Ga", "Ga", "Ni", "As", "Ni", "As", "As", "As", "Ni", "Ni", "Ni", "Ni", "Ni", "Ni", "Ni", "As", "Ni", "Mo", "Ni", "Mo", "Mo", "Mo", "Ni", "Ni", "Ni", "Ni", "Ni", "Ni", "Ni", "Ni", "Ni", "Ni", "Mo", "Mo", "Mo", "Mo", "Ni", "Ni", "Ni", "Ni", "Ni", "Ni", "Ni", "Ni", "Ni", "Ni", "Ni", "Ni", "Ni", "Ni", "Ni", "Ni", "Mo", "Mo", "Mo", "Mo", "Ni", "Ni", "Ni", "Ni", "Ni", "Ni", "Ni", "Ni", "Mo", "Mo", "Mo", "Mo", "Ni", "Ni", "Ni", "Ni"], "cartesian_positions_angstrom": [[-5.858, 5.169, -11.971], [-0.077, 9.807, -11.989], [-2.067, 5.763, -11.932], [-3.8, 9.155, -11.975], [0.186, 7.135, -11.934], [-4.111, 11.773, -11.948], [-1.862, 3.181, -11.89], [-6.082, 7.762, -11.855], [2.186, 6.137, -10.852], [-1.78, 8.228, -10.839], [0.049, 2.116, -10.782], [1.872, 8.741, -10.794], [-2.105, 10.805, -10.78], [-4.035, 6.832, -10.718], [-3.9, 4.203, -10.674], [-0.031, 4.772, -10.607], [-2.056, 5.908, -9.55], [-0.08, 9.878, -9.584], [-6.032, 5.258, -9.547], [-3.7, 9.254, -9.494], [3.826, 7.783, -9.471], [0.241, 7.203, -9.402], [-1.846, 3.348, -9.352], [-5.72, 7.828, -9.287], [-6.086, 3.159, -8.516], [-2.03, 1.027, -8.483], [2.227, 6.067, -8.408], [-1.931, 7.928, -8.362], [-4.116, 5.893, -8.388], [0.398, 2.94, -8.395], [-0.538, 5.193, -7.979], [-3.531, 3.385, -7.698], [-4.244, 8.202, -7.124], [3.887, 8.067, -6.972], [0.16, 8.131, -6.906], [-3.996, 2.15, -5.61], [-4.033, 6.046, -5.764], [-4.013, 10.07, -5.598], [0.02, 2.111, -5.694], [-0.022, 6.017, -5.685], [2.005, 6.015, -4.253], [-2.005, 2.005, -4.253], [-2.005, 6.015, -4.253], [-2.005, 10.024, -4.253], [-6.015, 6.015, -4.253], [2.005, 8.019, -2.835], [-2.005, 4.01, -2.835], [-2.005, 8.019, -2.835], [-6.015, 4.01, -2.835], [2.005, 4.01, -2.835], [-4.01, 8.019, -1.418], [4.01, 8.019, -1.418], [0.0, 4.01, -1.418], [0.0, 8.019, -1.418], [-4.01, 4.01, -1.418], [-4.01, 10.024, 0.0], [0.0, 2.005, 0.0], [0.0, 6.015, 0.0], [-4.01, 2.005, 0.0], [-4.01, 6.015, 0.0], [-2.005, 6.015, 1.418], [-2.005, 10.024, 1.418], [-6.015, 6.015, 1.418], [2.005, 6.015, 1.418], [-2.005, 2.005, 1.418], [-2.005, 8.019, 2.835], [-6.015, 4.01, 2.835], [2.005, 4.01, 2.835], [2.005, 8.019, 2.835], [-2.005, 4.01, 2.835], [0.0, 4.01, 4.253], [0.0, 8.019, 4.253], [-4.01, 4.01, 4.253], [-4.01, 8.019, 4.253], [0.0, 0.0, 4.253], [-0.009, 5.997, 5.657], [-3.955, 2.006, 5.652], [-3.993, 6.032, 5.66], [-4.028, 10.022, 5.681], [-0.075, 2.007, 5.689], [-1.958, 9.997, 7.002], [-6.046, 6.061, 6.997], [-1.994, 5.991, 7.108], [1.971, 6.037, 7.106], [-2.046, 2.022, 7.233], [-5.915, 4.024, 8.317], [-1.896, 8.021, 8.47], [1.868, 3.99, 8.544], [1.702, 7.972, 8.61], [-2.056, 4.092, 8.67], [3.966, 7.93, 9.425], [-3.997, 7.955, 9.725], [-4.165, 4.339, 10.111], [-0.041, 4.414, 10.168], [-0.185, 7.91, 10.112], [-3.256, 10.116, 10.963], [-5.454, 6.538, 10.98], [-3.585, 1.966, 11.118], [0.498, 1.508, 11.224], [-1.758, 6.725, 11.288], [-3.737, 8.017, 12.162], [-1.498, 9.233, 12.161], [0.213, 5.958, 12.134], [-5.805, 4.063, 12.165], [-3.51, 5.465, 12.149], [0.49, 3.528, 12.273], [-1.598, 2.132, 12.259], [2.255, 7.026, 12.383], [-3.698, 3.169, 13.254], [0.557, 8.551, 13.383], [2.246, 4.874, 13.41], [-5.52, 6.335, 13.399], [-3.477, 10.375, 13.414], [-1.499, 4.441, 13.429], [0.232, 0.93, 13.464], [-1.685, 7.105, 13.519], [-3.767, 7.993, 14.621], [-5.741, 3.988, 14.613], [0.286, 6.01, 14.617], [-1.496, 9.387, 14.638], [-3.498, 5.371, 14.632], [-1.732, 2.045, 14.644], [0.544, 3.36, 14.686], [2.524, 7.377, 14.708], [-1.716, 6.995, 15.89], [2.294, 4.964, 15.846], [-3.726, 2.985, 15.78], [0.298, 0.985, 15.878], [-5.466, 6.356, 15.864], [-1.45, 4.389, 15.841], [-3.476, 10.375, 15.873], [0.522, 8.359, 15.835], [-3.48, 5.36, 17.057], [0.528, 3.375, 17.088], [-1.471, 9.383, 17.047], [2.528, 7.37, 17.08], [-3.76, 8.003, 17.111], [0.268, 6.006, 17.092], [-5.755, 4.001, 17.066], [-1.754, 2.012, 17.068], [-1.77, 7.02, 18.316], [2.245, 4.993, 18.322], [-3.771, 3.011, 18.243], [0.236, 1.008, 18.292], [-5.52, 6.391, 18.283], [-1.505, 4.39, 18.3], [-3.516, 10.38, 18.271], [0.5, 8.393, 18.262], [-3.766, 8.0, 19.539], [0.257, 5.997, 19.502], [-5.756, 4.003, 19.474], [-1.756, 2.01, 19.461], [-3.488, 5.376, 19.508], [0.521, 3.374, 19.549], [-1.47, 9.382, 19.496], [2.54, 7.353, 19.526], [-1.712, 6.984, 20.766], [2.292, 4.979, 20.824], [-3.72, 3.004, 20.69], [0.28, 1.002, 20.703], [-5.486, 6.368, 20.706], [-1.48, 4.39, 20.762], [-3.452, 10.377, 20.654], [0.545, 8.353, 20.656]]}}], "notes_on_the_results": {"notes": ["in its cell the two crystals have mixed, so the interface isn't abrupt: the barrier there is that of the mixed layer found, and not of the contact's own crystal and face, and the interface energy includes the heat of that reaction, as far as this thin cell and short search let it go", "the search could add or remove atoms at the chemical potentials given, as if from a reservoir, and the interface energy includes what that gained; had the two crystals been their only source, with pure elements left over, the same cells would give 1.15 J/m², or less if those elements reacted in turn", "the calculated gap is 0.2 to 0.4 eV narrower than the measured one"]}, "run_times": ["structure search with the learned potential PET-MAD (164 atoms): 1,202 s on 16 vCPUs (AMD EPYC).", "r²SCAN relaxation in our DFT code (164 atoms): 341 s on 16 vCPUs (AMD EPYC).", "r²SCAN single point in our DFT code (164 atoms): 1,142 s on 60 vCPUs (AMD EPYC)."]}